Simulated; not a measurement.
{"formula": "Zr4Co2In4Sn", "space_group": "P2/m", "property": "relaxed structure and formation energy", "method": {"name": "r²SCAN", "program": "dft", "known_error": "On magnetic metals in our tests, it missed measured formation enthalpies by 0.08 eV per atom and volumes by 2% on average. Its competing phases and elements may have used any of our builds. Put on one zero, their energies agreed within 0.13 meV per atom in nine of ten, but about one magnetic run in fifty ended in another state."}, "notes": ["A learned potential took the relaxation's first steps, and DFT finished it. No distortion of lower symmetry was looked for, except any that an order of spins or orbitals brings, so the crystal may be unstable against one.", "The values with spin–orbit coupling rest on a further run, with no atom moved and the spins started along c. All the others leave it out.", "The hull is built from a list of measured and predicted phases of these elements, in the same method. Most of those were relaxed by a learned potential and then loosely by DFT, which in a few left the potential's cell as it was.", "In our tests the cohesive energies of 22 transition metals missed by 0.4 eV per atom on average, and a compound carries its elements' errors in proportion.", "The states at the Fermi level are averaged over about 0.1 eV.", "A label such as Zr1 counts that element's sites, in the structure's order.", "Our list of phases has no other structure of this formula, so none was compared.", "r²SCAN puts the magnetic metals Cr, Fe and Co too low in energy beside many of their compounds, so one that has been made can seem unstable, most of all where that element is among its competing phases. In our tests, the formation energies of CoSb, Co₂P, Zr₂Co, HfCo₂, FeGe, FeSi and Cr₃Si lay about 0.1 to 0.2 eV per atom above measured ones, but those of Pt's alloys with Cr or Fe (CrPt₃, FePt, FePt₃ and Fe₃Pt) lay about as far below. r²SCAN puts grey tin, the reference for Sn, about 0.1 eV per atom too far below white tin, the metal (against the real difference in Mehl et al., arXiv:2010.07168). So a metal's formation energy can be about 0.1 eV too high for each Sn atom, as our fit to measured intermetallics also finds, with a wide scatter. That changes its energy above the hull only where elemental Sn is a competing phase.", "r²SCAN can give a metal moments that are too large, or that the real one lacks, and can choose the wrong order."], "structure": {"cell": {"a": 7.446, "b": 3.258, "c": 9.246, "beta": 95.11}, "sites": [["Zr", "2m", 0.2948, 0, 0.559], ["Zr", "2m", 0.3144, 0, 0.149], ["Co", "2n", 0.4259, 0.5, 0.3667], ["In", "2n", 0.042, 0.5, 0.3315], ["In", "2n", 0.3415, 0.5, 0.8522], ["Sn", "1b", 0, 0.5, 0]], "relaxed_in": "r²SCAN", "before_relaxation": {"source": "a calculated one, made by putting other elements into a structure from the Materials Project or the Crystallography Open Database and relaxing it with the learned potential PET-OMat", "space_group": "P2/m", "cell": {"a": 7.487, "b": 3.315, "c": 9.156, "beta": 95.53}, "sites": [["Zr", "2m", 0.3008, 0, 0.5621], ["Zr", "2m", 0.3082, 0, 0.1602], ["Co", "2n", 0.4202, 0.5, 0.3668], ["In", "2n", 0.0367, 0.5, 0.3372], ["In", "2n", 0.3483, 0.5, 0.8578], ["Sn", "1b", 0, 0.5, 0]]}}, "values": {"formation_energy_eV_per_atom": -0.409, "energy_above_hull_meV_per_atom": 22, "cohesive_energy_eV_per_atom": 4.51, "band_gap_eV": 0.0, "states_at_fermi_level_per_eV_per_atom": 0.28, "unenhanced_sommerfeld_coefficient_mJ_per_K2_per_mol_of_atoms": 0.66, "density_g_per_cm3": 7.88, "volume_Å3_per_atom": 20.31, "magnetic_order": "antiferromagnetic", "kind_of_order_is_decided_in_this_method": true, "net_moment_μB_per_formula_unit": 0.0, "formation_energy_with_spin_orbit_eV_per_atom": -0.412, "band_gap_with_spin_orbit_eV": 0.0, "states_at_fermi_level_with_spin_orbit_per_eV_per_atom": 0.28, "dimensions_of_bonding": 3, "is_polar": false, "nearest_neighbours_Å": {"Co–Co": 2.61, "Zr–Co": 2.66, "Co–In": 2.78, "In–Sn": 2.99}, "neighbours": {"Zr1": "4 Co (2 at 2.66 and 2 at 2.68 Å), 6 In (2 at 3.15, 2 at 3.16 and 2 at 3.23 Å) and 3 Zr (2 at 3.26 and 1 at 3.34 Å)", "Zr2": "2 Co at 2.66 Å (75° apart), 6 In (2 at 3.04, 2 at 3.20 and 2 at 3.21 Å), 2 Sn at 3.08 Å and 2 Zr at 3.26 Å", "Co": "1 Co at 2.61 Å, 6 Zr (4 at 2.66 and 2 at 2.68 Å) and 2 In at 2.78 and 2.85 Å", "In1": "1 Co at 2.85 Å, 1 Sn at 3.05 Å, 6 Zr (2 at 3.15, 2 at 3.20 and 2 at 3.23 Å) and 4 In (1 at 3.19, 1 at 3.23 and 2 at 3.26 Å)", "In2": "1 Co at 2.78 Å, 1 Sn at 2.99 Å, 6 Zr (2 at 3.04, 2 at 3.16 and 2 at 3.21 Å) and 4 In (1 at 3.19, 2 at 3.26 and 1 at 3.45 Å)", "Sn": "4 In (2 at 2.99 and 2 at 3.05 Å), 4 Zr at 3.08 Å and 2 Sn at 3.26 Å"}, "lowest_mixture_of_other_formulas": [{"formula": "Zr4Co2In5", "space_group": "P2/m", "share_of_atoms": 0.571, "formation_energy_eV_per_atom": -0.404, "structure_is_from": "the Materials Project"}, {"formula": "ZrIn2", "space_group": "I4_1/amd", "share_of_atoms": 0.156, "formation_energy_eV_per_atom": -0.4, "structure_is_from": "the Materials Project"}, {"formula": "Co2ZrSn", "space_group": "Fm-3m", "share_of_atoms": 0.156, "formation_energy_eV_per_atom": -0.396, "structure_is_from": "the Materials Project"}, {"formula": "Zr5Sn4", "space_group": "P6_3/mcm", "share_of_atoms": 0.117, "formation_energy_eV_per_atom": -0.65, "structure_is_from": "the Materials Project"}], "energy_above_that_mixture_meV_per_atom": 22}, "notes_on_the_results": {"notes": ["The formation energy is relative to ω-Zr (lower in r²SCAN than its usual form), ferromagnetic fcc Co (lower in r²SCAN than its usual form), tetragonal In and grey Sn."]}, "run_times": {"relaxation_and_ground_state": ["The learned potential PET-OMat, first guess at the structure, which DFT may not use (11 atoms): 10 s on 4 vCPUs (AMD EPYC).", "r²SCAN single point, 18 runs: from 13 s (11 atoms, 216 k-points, light settings) to 4.3 min (22 atoms, 120 k-points, spin-polarised, light settings) on 4 vCPUs, summing to 27 min.", "r²SCAN single point, 6 runs (spin-polarised): from 19 s (11 atoms, 400 k-points) to 51 s (22 atoms, 108 k-points, light settings) on 16 vCPUs, summing to 3.0 min.", "r²SCAN relaxation, 3 runs (spin-polarised): from 30 s (11 atoms, 160 k-points, 6 steps) to 47 s (22 atoms, 96 k-points, 6 steps) on 16 vCPUs (AMD EPYC), summing to 1.8 min.", "r²SCAN single point with band energies (22 atoms, 216 k-points, bands at 168 k-points, spin-polarised): 93 s on 16 vCPUs (AMD EPYC).", "r²SCAN single point with density of states (22 atoms, 54 k-points, 432-point k-mesh for the density of states, spin-polarised): 48 s on 16 vCPUs (AMD EPYC).", "r²SCAN+SOC single point with density of states (22 atoms, 54 k-points, 432-point k-mesh for the density of states): 24 min on 16 vCPUs (AMD EPYC).", "Together these used 10 vCPU-hours."]}}